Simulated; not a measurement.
{"formula": "Ag3SbS3", "space_group": "R3c", "property": "Seebeck coefficient against doping and temperature", "of": {"carriers": "electrons"}, "method": {"name": "Boltzmann equation at a constant relaxation time, on HSE06's bands with spin–orbit coupling, as our own script fitted them to its levels and r²SCAN's", "program": "The DFT code and BoltzTraP2 26.3.1", "known_error": "In our tests on 16 doped crystals with gaps under 1 eV in r²SCAN, it missed 66 measured coefficients by 20 μV/K in the median, and nine in ten by under 70."}, "notes": ["BoltzTraP2 interpolated the bands from 156 k-points that symmetry leaves distinct, and misses further points near the edges by about 2 meV.", "Each mass is that of one parabolic band with as many electrons and the same conductivity or Seebeck coefficient.", "The values without an axis are for grains of all orientations side by side.", "While one sign of carrier conducts, the coefficient depends on how the relaxation time changes with energy, and not on its length. The second set of values has scattering in proportion to the density of states, which in doped crystals missed measurements by more, nearly always falling short, and sometimes had the wrong sign.", "Doping only moves the Fermi level in the static crystal's bands, which is crude at 10²¹ per cm³. Phonon drag and polarons are left out, and whether the crystal can be so doped or so heated isn't calculated.", "The remaining notes are on the crystal's structure and ground state.", "A real form can lie above another if it is made at high pressure or temperature. DFT can also misrank two forms, as r²SCAN puts rutile above anatase, and hcp Co above bcc.", "r²SCAN+rVV10 puts Cu's and Ag's filled d levels too high, so such a compound's gap is typically 0.6 to 1.1 eV too narrow, and can close."], "caution": "The crystal's structure or ground state is in some doubt; see the notes after the results.", "values": {"net_doping_per_cm3": [1e+18, 1e+19, 1e+20, 1e+21], "seebeck_coefficient_microvolt_per_K": {"300 K": [-488, -294, -130, -39], "600 K": [-598, -402, -216, -75], "900 K": [-661, -463, -271, -106]}, "seebeck_coefficient_with_scattering_by_density_of_states_microvolt_per_K": {"300 K": [-428, -234, -71, -5], "600 K": [-518, -321, -136, -20], "900 K": [-577, -380, -189, -42]}, "seebeck_coefficient_by_axis_microvolt_per_K": {"a": {"300 K": [-489, -295, -130, -28], "600 K": [-592, -395, -208, -54], "900 K": [-646, -448, -254, -81]}, "c": {"300 K": [-486, -292, -131, -54], "600 K": [-608, -412, -230, -99], "900 K": [-682, -485, -294, -132]}}, "conductivity_over_relaxation_time_1e18_per_ohm_m_s": {"300 K": [0.064, 0.64, 6.2, 43], "600 K": [0.057, 0.57, 5.5, 39], "900 K": [0.048, 0.48, 4.6, 35]}, "conductivity_over_relaxation_time_by_axis_1e18_per_ohm_m_s": {"a": {"300 K": [0.06, 0.6, 5.9, 36], "600 K": [0.053, 0.53, 5.1, 31], "900 K": [0.043, 0.43, 4.1, 27]}, "c": {"300 K": [0.071, 0.71, 6.8, 55], "600 K": [0.065, 0.65, 6.3, 54], "900 K": [0.059, 0.59, 5.8, 51]}}, "undoped_seebeck_coefficient_microvolt_per_K": {"900 K": 18}, "undoped_seebeck_coefficient_with_scattering_by_density_of_states_microvolt_per_K": {"900 K": 547}, "undoped_seebeck_coefficient_by_axis_microvolt_per_K": {"a": {"900 K": 187}, "c": {"900 K": -407}}, "undoped_conductivity_over_relaxation_time_1e18_per_ohm_m_s": {"900 K": 0.00085}, "undoped_conductivity_over_relaxation_time_by_axis_1e18_per_ohm_m_s": {"a": {"900 K": 0.00091}, "c": {"900 K": 0.00072}}, "undoped_carriers_of_each_sign_per_cm3": {"900 K": 8100000000000000.0}, "fermi_level_above_the_conduction_band_bottom_eV": {"300 K": [-0.08, -0.02, 0.07, 0.26], "600 K": [-0.22, -0.1, 0.03, 0.24], "900 K": [-0.4, -0.22, -0.03, 0.22]}, "conductivity_mass_in_electron_masses": {"300 K": [0.44, 0.44, 0.46, 0.66], "600 K": [0.49, 0.49, 0.51, 0.73], "900 K": [0.58, 0.59, 0.61, 0.81]}, "seebeck_mass_in_electron_masses": {"300 K": [0.96, 0.97, 1.1, 1.3], "600 K": [1.1, 1.1, 1.2, 1.3], "900 K": [1.2, 1.2, 1.2, 1.3]}, "highest_power_factor_over_relaxation_time_1e10_W_per_m_K2_s": {"300 K": 12, "600 K": 30, "900 K": 46}, "doping_at_that_power_factor_per_cm3": {"300 K": 3e+20, "600 K": 3e+20, "900 K": 4e+20}, "seebeck_coefficient_at_that_power_factor_microvolt_per_K": {"300 K": -88, "600 K": -141, "900 K": -161}, "with_a_coefficient_of_at_least_100_microvolt_per_K": {"highest_power_factor_over_relaxation_time_1e10_W_per_m_K2_s": {"300 K": 11}, "doping_at_that_power_factor_per_cm3": {"300 K": 2e+20}, "seebeck_coefficient_at_that_power_factor_microvolt_per_K": {"300 K": -101}}, "gap_of_these_bands_eV": 1.44}, "structure": {"cell": {"a": 10.848, "c": 9.029}, "sites": [["Ag", "18b", 0.0858, 0.3784, 0], ["Sb", "6a", 0, 0, 0.5259], ["S", "18b", 0.1004, 0.2253, 0.6674]], "relaxed_in": "r²SCAN+rVV10", "starting_structure": "a calculated one from the Materials Project"}, "ground_state": {"method": "r²SCAN+rVV10", "program": "dft", "energy_above_hull_meV_per_atom": 15, "magnetic_order": "none"}, "notes_on_the_results": {"notes": ["The bands are r²SCAN's, corrected by a fit to HSE06's own levels at 36 k-points. Near the edges the fit misses a point that is left out of it by about 4 meV, on average.", "The bands have a gap of 1.44 eV, against a gap of 0.94 eV in r²SCAN with spin–orbit coupling.", "Within 0.3 eV of their bottom, the conduction bands have minima at the zone-boundary point k = (0.5, 0.5, 0) (3 valleys), at a point near k = (0.47, 0.02, 0.1) (6 valleys, in one spin–orbit branch, 0.12 eV higher) and at a point near k = (0.47, 0.02, 0.1) (6 valleys, in one spin–orbit branch, 0.23 eV higher). Here k is in the reciprocal axes of the conventional cell. Valleys with a barrier of under 15 meV between them count as one. Where the coupling parts the spins, a valley that is named for a point may lie beside it.", "The undoped values hang on the gap, and the coefficient above all on the assumption that electrons and holes have the same relaxation time. At 900 K they hold only for a perfect crystal, since a real one's defects can outnumber so few carriers. At 300 and 600 K the gap is too wide for the sums to give them.", "The highest power factor is sought among the dopings of 10¹⁷ to 10²¹ per cm³ that give the coefficient the carriers' own sign, and leave the Fermi level within 0.5 eV of the gap. At 300 K its coefficient is under 100 μV/K in size, so the carriers' own conduction of heat would leave a poor thermoelectric.", "The remaining notes are on the crystal's structure and ground state.", "The crystal's relaxation moved far from the starting structure.", "The crystal lies 15 meV per atom above another structure of this formula, a measured one (COD 9009268) in space group P2_1/c."]}, "run_times": {"this_property": ["r²SCAN single point, 2 runs (14 atoms): 17 s (54 k-points) and 22 s (144 k-points) on 4 vCPUs (AMD EPYC).", "r²SCAN single point with band energies (14 atoms, 100 k-points, bands at 64 k-points): 15 s on 16 vCPUs (AMD EPYC).", "r²SCAN single point with band energies (14 atoms, 100 k-points, bands at 19 k-points): 30 s on 4 vCPUs (AMD EPYC).", "r²SCAN+SOC single point with band energies, 6 runs (14 atoms, 80 k-points): from 18 s (bands at 6 k-points) to 65 s (bands at 61 k-points) on 16 vCPUs (AMD EPYC), summing to 4.1 min.", "Gaussian-process model of a hybrid's correction to the bands, 3 runs: 2 s each on 4 vCPUs (AMD EPYC), summing to 6 s.", "HSE06+SOC single point with band energies, 5 runs (14 atoms, 3×3×3 k-mesh, bands at 6 k-points, light settings): 2.3 to 3.1 min each on 32 vCPUs (AMD EPYC), summing to 14 min.", "BoltzTraP2, band interpolation and Boltzmann transport (14 atoms, 16 bands, 156 irreducible k-points): 5 s on 4 vCPUs (AMD EPYC).", "BoltzTraP2, band interpolation and search for valleys (14 atoms, 16 bands, 156 irreducible k-points): 3 s on 4 vCPUs (AMD EPYC).", "Together these used 8.6 vCPU-hours."]}}